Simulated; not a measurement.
{"formula": "Pd4CuAu", "space_group": "P4/mmm", "property": "Mössbauer parameters", "of": {"nucleus": "197Au"}, "method": {"name": "r²SCAN", "program": "dft", "known_error": "Those of linear gold(I) were 11 to 38% too small, and those of square-planar gold(III) up to 1.9 mm/s off, most of all where the measured one is near zero."}, "notes": ["Spin–orbit coupling is left out, which can move the gradients at and beside Au. In our tests it moved some heavy elements' by next to nothing, and Bi's in Bi₂Se₃ by over half."], "structure": {"cell": {"a": 2.775, "c": 11.525}, "sites": [["Pd", "2g", 0, 0, 0.3198], ["Pd", "2h", 0.5, 0.5, 0.1486], ["Cu", "1a", 0, 0, 0], ["Au", "1d", 0.5, 0.5, 0.5]], "relaxed_in": "r²SCAN", "starting_structure": "a calculated one from the Alexandria database"}, "values": {"sites": {"Au": {"isomer_shift_mm_per_s": null, "quadrupole_splitting_mm_per_s": 0.13, "Vzz_1e21_V_per_m2": 1.25, "asymmetry": 0, "Vzz_axis": "along c"}}}, "ground_state": {"method": "r²SCAN", "program": "dft", "energy_above_hull_meV_per_atom": 13, "magnetic_order": "none"}, "notes_on_the_results": {"notes": ["The parameters are for atoms at rest. Velocities are for the γ ray of 77.3 keV. The splitting has the sign of eQVzz, for the ground level's tabulated quadrupole moment Q of +547 mb (Stone, IAEA, INDC(NDS)-0833, 2021).", "At Au the isomer shift comes out as +0.30 mm/s.", "At Au, a coarser mesh of k-points changes the quadrupole splitting by 0.01 mm/s.", "By Löwdin's projections in the DFT code, Au's d orbitals hold 9.73 electrons, and dxy + dx²−y² − (dxz + dyz)/2 − dz² is −0.01, with z along the axis of Vzz. These counts move charge from anions to cations, so they compare only between sites with like neighbours, and to about 0.03 electron. A positive imbalance makes Vzz more positive, but uneven p orbitals, which aren't counted, often outweigh it.", "The isomer shift is against a source in Pt, from the density at the nucleus by a straight line that is fitted to the measured shifts of 12 sites. It misses those by nearly a fifth of their range, so the shift isn't given as a value."]}, "run_times": {"this_property": ["r²SCAN single point with electric field gradients (6 atoms, 4,410 k-points): 70 s on 4 vCPUs (Intel Xeon).", "r²SCAN single point with electric field gradients on a coarser k-mesh as a check (6 atoms, 2,048 k-points): 29 s on 4 vCPUs (Intel Xeon).", "r²SCAN single point (6 atoms, 972 k-points): 19 s on 4 vCPUs (AMD EPYC).", "Together these used 7.9 vCPU-minutes."]}}